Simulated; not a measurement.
{"formula": "C7H6N2S", "space_group": "P2_1/m", "property": "effective masses", "method": {"name": "r²SCAN+rVV10 without spin–orbit coupling or phonons, as the bare bands' conductivity masses, averaged over each edge's carriers at 300 K", "program": "The DFT code and BoltzTraP2 26.3.1"}, "notes": ["A carrier's mass is the harmonic mean over directions.", "The distance to the next band is the least at one k-point, among the states within 0.1 eV of the edge.", "Coordinates of k are in the reciprocal axes of the conventional cell.", "The remaining notes are on the crystal's structure and ground state.", "In a crystal of molecules, the gap in r²SCAN+rVV10 was typically 35 to 45% narrower than by G₀W₀ in our tests."], "structure": {"cell": {"a": 4.79, "b": 8.565, "c": 8.032, "beta": 92.68}, "sites": [["C", "2e", 0.1696, 0.25, 0.4717], ["C", "4f", 0.2123, 0.6685, 0.9328], ["C", "4f", 0.3713, 0.5829, 0.8243], ["C", "4f", 0.4661, 0.1681, 0.2811], ["H", "4f", 0.0871, 0.6086, 1.0216], ["H", "4f", 0.22, 0.0103, 0.4188], ["H", "4f", 0.3696, 0.0435, 0.8232], ["N", "4f", 0.2845, 0.1228, 0.4008], ["S", "2e", 0.9333, 0.25, 0.6209]], "relaxed_in": "r²SCAN+rVV10", "starting_structure": "a measured one from the Crystallography Open Database"}, "values": {"electron_mass_mₑ": 8.1, "electron_masses_by_direction_mₑ": {"at 28° from [10−1]": 5.2, "along b": 9.2, "along [101]": 14}, "electron_density_of_states_mass_mₑ": 11, "effective_density_of_conduction_states_at_300_K_per_cm3": 8.6e+20, "conduction_bottom_at": "zone-boundary point k = (0.5, 0, 0)", "distance_to_the_next_conduction_band_eV": 0.0, "hole_mass_mₑ": 5.3, "hole_masses_by_direction_mₑ": {"at 3° from [10−1]": 2.6, "at 25° from [101]": 9.6, "along b": 12}, "hole_density_of_states_mass_mₑ": 8.8, "effective_density_of_valence_states_at_300_K_per_cm3": 6.6e+20, "valence_top_at": "near k = (0.15, 0, −0.4)", "distance_to_the_next_valence_band_eV": 0.0}, "ground_state": {"method": "r²SCAN+rVV10", "program": "dft", "energy_above_hull_meV_per_atom": 147, "magnetic_order": "none"}, "notes_on_the_results": {"notes": ["The remaining notes are on the crystal's structure and ground state.", "Its volume ends 6% smaller than in the measured structure from which it began. The calculation leaves out thermal and zero-point expansion."], "on_the_method": {"known_error": "We have no test on crystals of molecules or on bands as narrow as its electrons' and holes', whose masses depend strongly on the functional, and whose real carriers often hop as small polarons."}}, "run_times": {"this_property": ["r²SCAN+rVV10 single point with band energies, 6 runs (32 atoms, 36 k-points): from 6 s (bands at 2 k-points) to 19 s (bands at 320 k-points) on 16 vCPUs (AMD EPYC), summing to 75 s.", "BoltzTraP2, band interpolation and Boltzmann transport (32 atoms, 4 bands, 420 irreducible k-points): 4 s on 4 vCPUs (AMD EPYC).", "Together these used 20 vCPU-minutes."]}}